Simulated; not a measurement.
{"molecule": "HfHCl3", "what": "The cross section and rate for the ionisation of trichlorohydridohafnium by electrons, with its polarisability, in the gas", "formula": "HCl3Hf", "about": "Each species is calculated as one molecule in vacuum, in its lowest form found. Molecules are chosen to fill series, and some have never been made.", "series": ["The ions of MHCl3, in the gas", "The ions of HfCl3X, in the gas", "The ions of HfHX3, in the gas", "The ions of HfH₄₋ₙClₙ, in the gas", "The ions of HfHClₙ, in the gas"], "method": {"structure": "The lowest form found of the neutral, a singlet, from starts that the learned potential OrbMol-v2 proposed. It was relaxed in ωB97X-D3(BJ), in PySCF.", "cross_section": "The binary-encounter-Bethe (BEB) model of Kim and Rudd (Phys. Rev. A 50, 3954), a formula with no fitted constant, on the binding and kinetic energies of Hartree–Fock orbitals from PySCF 2.15.1. Those are in def2-TZVP. The level with the largest share (100%) of the orbital that ωB97X-D3(BJ)'s ion lacks is moved to ωB97M-V's vertical ionisation energy, as is any that lies above that, and the others keep Hartree–Fock's energies, which are often too deep. The rates depend strongly on those levels, so they're rougher than the peak. It's the total over all the ions that a collision gives, but leaves out excitation followed by autoionisation. Orbitals of like energies are listed together. Atoms beyond Ne have that basis uncontracted, and SBKJC core potentials, after Huo and Kim (Chem. Phys. Lett. 319, 576). Ionisation from those cores is left out.", "on_G₀W₀'s_levels": "The same sum, on ωB97X-D3(BJ)'s orbitals in that basis, with their binding energies from PySCF's G₀W₀ (density-fitted, by analytic continuation), and with no level moved. Each estimates a band of the photoelectron spectrum, without spin–orbit coupling, though beyond about 20 eV a real band often breaks up into satellites. Levels that DFT puts deeper than 40 eV only keep DFT's energies, and are marked so. A level's make-up is Löwdin's, in the free atoms' orbitals.", "dipole_and_polarisability": "ωB97M-V without its VV10 term, in PySCF, with all electrons in x2c-TZVPPall and diffuse functions. The polarisability is the electronic part alone, from the dipole in small static fields."}, "checks_against_measurements": ["On 1 measured peak cross section of a transition metal's compound, BEB on Hartree–Fock's levels is off by 0.30 Å² (2.0%), but that is too few to judge. BEB on G₀W₀'s levels is off by 9.7%.", "The rates, and the cross sections away from the peak, aren't checked.", "On 23 measured first photoelectron bands of transition metals' compounds (mostly closed shells), G₀W₀ is off by a mean of 0.25 eV (2.6%) and at most 0.7 eV, which passes the limit of 5% that was set beforehand. Their deeper levels aren't checked.", "On 16 measured polarisabilities (of hydrides, halides, three metallocenes and OsO4), ωB97M-V is off by a mean of 0.31 Å³ (3.6%), which passes the limit of 6% that was set beforehand, as do its trends. It had no case like this one, so this counts as unchecked."], "vertical_ionisation_energy_eV": {"ωB97M-V": 11.76, "PBE0-D3(BJ)": 11.42, "r²SCAN-D4": 11.23, "B2GP-PLYP-D3(BJ)": 11.49, "CCSD(T)": 11.58}, "Hartree–Fock_orbitals_[binding_eV,kinetic_eV,electrons]": [[12.7, 18.6, 2, "moved to the ionisation energy"], [13.0, 23.6, 2], [13.3, 22.7, 4], [13.8, 22.0, 6], [14.5, 25.9, 4], [15.2, 23.0, 2], [29.7, 15.8, 6], [47.2, 43.1, 6], [83.9, 33.2, 2]], "BEB_cross_section_Å²": {"12 eV": 0.0272, "15 eV": 1.14, "20 eV": 4.61, "30 eV": 8.91, "50 eV": 12.2, "70 eV": 12.9, "100 eV": 12.4, "200 eV": 9.68, "500 eV": 5.6, "1000 eV": 3.37}, "its_peak": {"eV": 72, "Å²": 12.9}, "BEB_rate_coefficient_for_Maxwellian_electrons_m³_per_s": {"kT = 2 eV": {"value": 1.5e-16, "with_the_methods'_highest_and_lowest_ionisation_energies": [1.5e-16, 1.7e-16]}, "kT = 3 eV": {"value": 1.8e-15, "with_the_methods'_highest_and_lowest_ionisation_energies": [1.8e-15, 1.9e-15]}, "kT = 5 eV": {"value": 1.5e-14, "with_the_methods'_highest_and_lowest_ionisation_energies": [1.5e-14, 1.5e-14]}, "kT = 10 eV": {"value": 8.6e-14, "with_the_methods'_highest_and_lowest_ionisation_energies": [8.6e-14, 8.8e-14]}}, "on_G₀W₀'s_levels": {"G₀W₀_levels_[binding_eV,kinetic_eV,electrons,make-up]": [[11.7, 19.2, 2, "59% H 1s, 22% Hf 5d"], [12.2, 23.9, 2, "100% Cl 3p"], [12.6, 23.1, 4, "96% Cl 3p"], [13.0, 22.4, 6, "87% Cl 3p"], [13.6, 26.0, 4, "81% Cl 3p"], [14.3, 23.0, 2, "82% Cl 3p"], [25.1, 15.9, 6, "89% Cl 3s"], [42.9, 43.1, 6, "98% Hf 5p", "DFT's"], [75.2, 33.6, 2, "98% Hf 5s", "DFT's"]], "BEB_cross_section_Å²": {"12 eV": 0.0306, "15 eV": 1.84, "20 eV": 5.65, "30 eV": 10.4, "50 eV": 13.8, "70 eV": 14.4, "100 eV": 13.8, "200 eV": 10.6, "500 eV": 6.11, "1000 eV": 3.67}, "its_peak": {"eV": 68, "Å²": 14.4}, "BEB_rate_coefficient_for_Maxwellian_electrons_m³_per_s": {"kT = 2 eV": 2.2e-16, "kT = 3 eV": 2.4e-15, "kT = 5 eV": 1.8e-14, "kT = 10 eV": 1e-13}, "agreement": "Its first level, at 11.73 eV, is within 1% of ωB97M-V's vertical ionisation energy. Its peak is 12% above that on Hartree–Fock's levels, and its rate at kT = 3 eV is 33% above theirs."}, "in_ωB97M-V": {"dipole_moment_D": 0.15, "mean_polarisability_Å³": 12.2}, "atoms_in_ωB97X-D3(BJ)_Å": "Hf 0.000 0.000 0.000; H 1.328 -0.997 -0.756; Cl 0.827 2.160 0.136; Cl -0.394 -0.946 2.078; Cl -1.816 -0.187 -1.427", "run_times": ["ωB97X-D3(BJ) relaxations of a neutral species, with its vibrations, and its single points in four functionals and with spin–orbit coupling, and its ions at that structure, its Hartree–Fock orbitals and its dipole in small fields, in PySCF (5 atoms): 544 s on 4 vCPUs (AMD EPYC).", "ωB97X-D3(BJ) single points of a neutral and its cation, with the neutral's Hartree–Fock orbitals and G0W0 levels, in PySCF (5 atoms): 50 s on 4 vCPUs (AMD EPYC)."]}